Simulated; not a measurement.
{"formula": "CuZnSi2O6", "space_group": "C2/c", "property": "magnetic ground state among collinear orders", "method": {"name": "r²SCAN", "program": "dft", "known_error": "On insulators without a U in our tests, it told rightly whether a magnet has a net moment or is an antiferromagnet in 124 of 135, missed measured ordered moments by 0.4 μB on average, and gave an order to 9 of 22 that really have none. Its competing phases and elements may have used any of our builds. Put on one zero, their energies agreed within 0.13 meV per atom in nine of ten, but about one magnetic run in fifty ended in another state."}, "notes": ["The moments are spins alone, and a site's is that within a sphere whose radius is about 0.4 of its atom's shortest bond.", "A label such as O1 counts that element's sites, in the structure's order."], "caution": "Some of these results are doubtful; see the notes after them.", "structure": {"cell": {"a": 9.854, "b": 9.294, "c": 5.238, "beta": 112.39}, "sites": [["Cu", "4e", 0, 0.104, 0.25], ["Zn", "4e", 0, 0.7636, 0.25], ["Si", "8f", 0.1994, 0.414, 0.2422], ["O", "8f", 0.1206, 0.0905, 0.6329], ["O", "8f", 0.1229, 0.2618, 0.1275], ["O", "8f", 0.1485, 0.4718, 0.4854]], "relaxed_in": "r²SCAN", "starting_structure": "a calculated one from the Materials Project"}, "values": {"magnetic_order": "antiferromagnetic", "kind_of_order_is_decided_in_this_method": true, "net_moment_μB_per_formula_unit": 0.0, "site_moments_μB": {"Cu": [0.71, -0.71], "O1": [0.04, -0.04]}, "list_of_orders": [{"order": "spins opposed in none of the Cu–Cu pairs at 3.26 Å and all at 5.35 Å", "energy_meV_per_magnetic_atom": -1.1}, {"order": "the ground state's order (spins opposed in all of the Cu–Cu pairs at 3.26 Å and all at 5.35 Å)", "energy_meV_per_magnetic_atom": -1.0}, {"order": "spins opposed in half of the Cu–Cu pairs at 3.26 Å and all at 5.35 Å", "energy_meV_per_magnetic_atom": -0.9}, {"order": "spins opposed in none of the Cu–Cu pairs at 3.26 Å and half at 5.35 Å", "energy_meV_per_magnetic_atom": -0.5}, {"order": "parallel spins", "energy_meV_per_magnetic_atom": 0}]}, "ground_state": {"method": "r²SCAN", "program": "dft", "energy_above_hull_meV_per_atom": 56}, "notes_on_the_results": {"notes": ["By their coarse meshes of k-points, the list's energies can be several meV off.", "Another structure of this formula, one from the Materials Project in space group Pbca, lies 6 meV per atom below the crystal.", "Spins are opposed in all of the Cu–Cu pairs at 3.26 Å. The spins form alternating (001) layers, 2.4 Å apart.", "This is the lowest state found from 11 collinear starts. The list's distances and energies, per Cu, are from rougher runs with fewer k-points, on the structure relaxed from parallel spins. With the full k-points, and relaxed only where that promised a gain, this state lies 1.0 meV per Cu below parallel spins. Relaxing this order promised next to no gain, so its structure is the one to which the parallel start relaxed. The order that is lowest in the list has no final run to set against this one, so the pattern of the opposed spins is in doubt. The list leaves out further states, from −0.4 up.", "Without a U, the gap in r²SCAN of a compound with moments on an open d shell can be several times too narrow."]}}